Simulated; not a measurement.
{"material": "amorphous MgSrO₂ on monolayer WSe₂", "family": "amorphous insulators on monolayer channels", "design": {"channel": "WSe2", "host": "Sr", "guest": "Mg", "share": 0.5, "nitrogen": 0}, "what": "one periodic stack of amorphous MgSrO₂ and monolayer WSe₂, with two interfaces", "formula": "Mg34Sr34W12H8O72Se24", "method": "A stack is periodic, with one perfect trigonal prismatic sheet of 12 formula units between the two faces of a film of the insulator. The film was melted and quenched alone by the learned potential PET-MAD, with every mass set to 25 u, and four hydrogens on each face, which extra anions balance (two H₂O in an oxide). Restraints kept it within 21 Å, the anions apart, and each hydrogen on an anion near its face. That potential, with D3's dispersion, laid the sheet on the film and set the stack's height. Then r²SCAN+rVV10 relaxed its atoms for up to about eight steps at Γ, and r²SCAN at one other k-point lined up the sheet and the film's middle by the potentials at their atoms. The insulator's edges are medians over 6 cells of the glass alone, which PET-MAD quenched and r²SCAN relaxed. They are from PBE0 with 1/ε∞ of exact exchange, in one snapshot of PET-MAD's zero-point and 300 K vibrations. The sheet is cut from the 2H crystal, as r²SCAN+rVV10 relaxes that. Its edges are the free sheet's in HSE06, each moved as spin–orbit coupling moves r²SCAN's. The code is our DFT code, but for the crystal, the spin–orbit shifts and the glass's ε∞, which are VASP's.", "check_against_measurements": {"summary": "This method failed its check, against 20 barriers for holes by photoemission on MoS₂ and WS₂ of one or more layers. A change of insulator was 1.31 eV off (root mean square), where 0.5 was allowed and predicting no change gives 1.28. The values were 1.0 eV off, and the worst, one each of TiO₂ and ZnO, 2.5 eV. Three changes of channel on silica were 0.95 eV off, against 0.57. Six conduction edges by internal photoemission were from 0.4 eV too low to 1.4 eV too high. These figures are from before hydrogen was tethered to the anions in the melt. The channel's gap, which the barrier for electrons subtracts, is unchecked, as are the density, the permittivity and the bonds.", "properties": {}}, "caveats": ["The barriers rest on the dipoles of the film's faces, which the potential and the assumed amount of hydrogen set, and the standard errors leave that out. The potential feels no long-range field, and nothing keeps a film unpolarised. So a stack's barriers are for the film's middle, between faces whose own can differ by 2 eV. An insulator that is grown on a sheet may meet it quite differently, and its screening of the sheet's gap isn't included.", "A stack has a gap if r²SCAN gives it over 0.3 eV at its one k-point. The others are averaged in, and the mean is unsound if they are the majority.", "By our own rule, a cell is partly crystallised if its cations' strongest Bragg peak is over half a perfect crystal's. Glassy ones have 0.15 to 0.4 of it, and some lie between.", "The hybrid's gaps of these glasses can miss those of real films by about 2 eV either way. Silica's is 9.9 eV against a measured 8.9 (Afanas'ev and Stesmans, 2000).", "The quick quench leaves defects in some films, such as molecules of water, or silicon with under four anions."], "this_stack": {"electron_barrier_ev": 3.327, "hole_barrier_ev": -0.169, "r2scan_gap_at_one_k_point_ev": 0.276}, "mean_of_all_stacks": {"electron_barrier_ev": 2.59, "hole_barrier_ev": 0.567, "percent_with_a_gap": 87.5}, "partly_crystallised": false, "strongest_bragg_peak_of_the_cations": 0.227, "closest_pair_across_without_hydrogen": {"atoms": "Se–O", "angstrom": 2.92}, "hydrogens_on_no_anion": 0, "oxygens_with_two_or_more_hydrogens": 0, "quench_ps": 15.0, "structure_from_learned_potential": {"lattice_angstrom": [[11.424, 0.0, 0.0], [-5.712, 9.894, 0.0], [0.0, 0.0, 27.524]], "sites_fractional": [["W", 0.1606, 0.6712, 0.0554], ["Se", 0.829, 0.3378, 0.996], ["Se", 0.8274, 0.3394, 0.1157], ["W", 0.3281, 0.0043, 0.0566], ["Se", 0.995, 0.6723, 0.995], ["Se", 0.9942, 0.6703, 0.1164], ["W", 0.1618, 0.172, 0.0571], ["Se", 0.829, 0.8396, 0.9951], ["Se", 0.8264, 0.8362, 0.1168], ["W", 0.3275, 0.5042, 0.0556], ["Se", 0.9957, 0.1718, 0.9978], ["Se", 0.9938, 0.1713, 0.1171], ["W", 0.4958, 0.8399, 0.0553], ["Se", 0.1609, 0.5038, 0.9952], ["Se", 0.1616, 0.5054, 0.1159], ["W", 0.4954, 0.339, 0.0559], ["Se", 0.1611, 0.0051, 0.9972], ["Se", 0.1599, 0.0025, 0.1163], ["W", 0.6632, 0.672, 0.0551], ["Se", 0.327, 0.3368, 0.9956], ["Se", 0.3294, 0.3389, 0.1162], ["W", 0.8271, 0.0034, 0.0566], ["Se", 0.4947, 0.6715, 0.9952], ["Se", 0.4964, 0.6727, 0.1148], ["W", 0.6612, 0.1706, 0.0561], ["Se", 0.3281, 0.8387, 0.9954], ["Se", 0.3281, 0.8373, 0.1156], ["W", 0.8282, 0.5061, 0.0553], ["Se", 0.4927, 0.1697, 0.9968], ["Se", 0.4954, 0.1725, 0.1163], ["W", 0.9923, 0.8362, 0.0562], ["Se", 0.661, 0.5041, 0.9947], ["Se", 0.6621, 0.5059, 0.116], ["W", 0.9953, 0.3387, 0.0565], ["Se", 0.6631, 0.0058, 0.9952], ["Se", 0.6604, 0.0045, 0.1166], ["O", 0.0565, 0.0989, 0.2812], ["O", 0.587, 0.8812, 0.333], ["Sr", 0.0134, 0.309, 0.8219], ["O", 0.294, 0.4251, 0.6117], ["O", 0.4521, 0.9594, 0.6256], ["Mg", 0.5788, 0.1373, 0.834], ["Sr", 0.7658, 0.3719, 0.7511], ["Sr", 0.1697, 0.2763, 0.3455], ["Sr", 0.404, 0.5089, 0.2207], ["Mg", 0.8691, 0.3742, 0.6219], ["Sr", 0.4216, 0.6333, 0.3434], ["O", 0.7475, 0.1824, 0.6219], ["Mg", 0.1376, 0.4779, 0.6923], ["Mg", 0.4886, 0.917, 0.3861], ["O", 0.7971, 0.7087, 0.7044], ["O", 0.4918, 0.9397, 0.8323], ["Sr", 0.5519, 0.2089, 0.6406], ["Sr", 0.2527, 0.1118, 0.2315], ["Mg", 0.1724, 0.3827, 0.4535], ["Sr", 0.8314, 0.1232, 0.6925], ["O", 0.5351, 0.3711, 0.7157], ["O", 0.8648, 0.7419, 0.549], ["O", 0.5556, 0.4852, 0.6201], ["O", 0.7348, 0.9288, 0.7467], ["O", 0.455, 0.0264, 0.2301], ["O", 0.0578, 0.7446, 0.7841], ["O", 0.0579, 0.3956, 0.3978], ["O", 0.1313, 0.9457, 0.8797], ["Mg", 0.1281, 0.1602, 0.5169], ["Mg", 0.3826, 0.3281, 0.5804], ["Mg", 0.1323, 0.2433, 0.6343], ["Mg", 0.3972, 0.3996, 0.6718], ["O", 0.5551, 0.598, 0.2807], ["O", 0.5953, 0.888, 0.4366], ["O", 0.3087, 0.2087, 0.6391], ["Sr", 0.9149, 0.9156, 0.6109], ["O", 0.8545, 0.242, 0.229], ["Sr", 0.336, 0.7181, 0.4954], ["O", 0.6617, 0.6689, 0.3793], ["Sr", 0.7081, 0.8203, 0.5005], ["O", 0.1393, 0.8639, 0.6332], ["Mg", 0.1953, 0.0394, 0.6708], ["Mg", 0.63, 0.9954, 0.6017], ["Sr", 0.2675, 0.2501, 0.7709], ["O", 0.2482, 0.3975, 0.7148], ["O", 0.7746, 0.2285, 0.8198], ["O", 0.583, 0.4428, 0.4608], ["O", 0.0302, 0.137, 0.5756], ["Mg", 0.006, 0.0133, 0.8614], ["O", 0.2961, 0.667, 0.7924], ["Mg", 0.681, 0.5264, 0.6738], ["Sr", 0.819, 0.0578, 0.2935], ["Sr", 0.2726, 0.9365, 0.8105], ["Mg", 0.0656, 0.9627, 0.3221], ["O", 0.5982, 0.1352, 0.727], ["Sr", 0.9421, 0.6944, 0.8599], ["Mg", 0.0136, 0.032, 0.4242], ["O", 0.0401, 0.3775, 0.6326], ["O", 0.0938, 0.7282, 0.4914], ["O", 0.0551, 0.1255, 0.8046], ["O", 0.6171, 0.7371, 0.8652], ["O", 0.2525, 0.448, 0.2875], ["Mg", 0.6091, 0.0377, 0.4782], ["Mg", 0.5232, 0.4813, 0.4004], ["Mg", 0.354, 0.5525, 0.758], ["O", 0.8613, 0.8427, 0.8353], ["O", 0.763, 0.2224, 0.4525], ["O", 0.3062, 0.3165, 0.5127], ["O", 0.5072, 0.6589, 0.7152], ["O", 0.457, 0.3119, 0.2384], ["O", 0.078, 0.6052, 0.3015], ["O", 0.157, 0.0134, 0.4965], ["O", 0.9249, 0.1153, 0.8881], ["O", 0.1678, 0.0644, 0.3836], ["Mg", 0.3448, 0.1225, 0.3512], ["O", 0.8962, 0.8451, 0.4439], ["Sr", 0.3099, 0.8282, 0.2874], ["Sr", 0.0873, 0.4647, 0.2443], ["O", 0.0065, 0.4415, 0.7468], ["Mg", 0.1025, 0.5982, 0.7916], ["O", 0.2936, 0.7472, 0.38], ["Mg", 0.9007, 0.2047, 0.4148], ["Sr", 0.6479, 0.6291, 0.7863], ["O", 0.7811, 0.2403, 0.3262], ["O", 0.454, 0.3243, 0.3558], ["Sr", 0.476, 0.6583, 0.6105], ["O", 0.7271, 0.4851, 0.3037], ["Mg", 0.9183, 0.606, 0.3199], ["Mg", 0.6856, 0.7942, 0.6964], ["O", 0.4123, 0.9711, 0.4858], ["Sr", 0.9615, 0.9252, 0.7539], ["O", 0.1367, 0.468, 0.5076], ["O", 0.3046, 0.667, 0.2202], ["O", 0.356, 0.479, 0.4209], ["O", 0.0045, 0.5095, 0.8546], ["O", 0.7318, 0.4913, 0.8308], ["Mg", 0.9975, 0.8305, 0.4979], ["O", 0.9311, 0.5844, 0.3917], ["Sr", 0.6458, 0.2569, 0.2481], ["O", 0.6922, 0.8847, 0.6368], ["Sr", 0.73, 0.9795, 0.8296], ["Sr", 0.0314, 0.664, 0.5736], ["O", 0.4625, 0.0759, 0.3857], ["Mg", 0.8092, 0.3853, 0.8605], ["Sr", 0.0126, 0.6833, 0.6998], ["Mg", 0.178, 0.479, 0.5777], ["O", 0.2712, 0.0457, 0.7347], ["O", 0.4054, 0.4745, 0.8143], ["Sr", 0.6835, 0.484, 0.5462], ["O", 0.8831, 0.0471, 0.3772], ["O", 0.4448, 0.1891, 0.8146], ["Mg", 0.5318, 0.4187, 0.2951], ["Mg", 0.2825, 0.7979, 0.6369], ["Sr", 0.8853, 0.2156, 0.5398], ["Mg", 0.7227, 0.6668, 0.3111], ["Mg", 0.4364, 0.4864, 0.4862], ["O", 0.8677, 0.4358, 0.555], ["Sr", 0.4707, 0.8668, 0.7336], ["Mg", 0.1069, 0.5775, 0.3703], ["Mg", 0.7064, 0.8726, 0.386], ["Sr", 0.4132, 0.2003, 0.4724], ["O", 0.2422, 0.9884, 0.3], ["Mg", 0.4644, 0.1833, 0.7436], ["O", 0.4876, 0.2395, 0.5564], ["Sr", 0.3153, 0.9968, 0.5599], ["O", 0.8164, 0.4726, 0.6652], ["O", 0.6372, 0.2615, 0.8957], ["O", 0.4973, 0.6432, 0.5246], ["O", 0.0334, 0.0703, 0.6794], ["Mg", 0.8498, 0.7047, 0.3977], ["Sr", 0.6706, 0.3057, 0.3872], ["Sr", 0.9532, 0.4842, 0.4697], ["Sr", 0.2207, 0.8918, 0.4275], ["O", 0.0303, 0.1866, 0.4618], ["O", 0.227, 0.6797, 0.6911], ["O", 0.2592, 0.6811, 0.5816], ["O", 0.6844, 0.9985, 0.5352], ["Sr", 0.4013, 0.7016, 0.8657], ["Sr", 0.511, 0.3794, 0.867], ["O", 0.9118, 0.7771, 0.3278], ["H", 0.4753, 0.9924, 0.2013], ["H", 0.8657, 0.3242, 0.3239], ["H", 0.3213, 0.7206, 0.1914], ["H", 0.8662, 0.216, 0.1969], ["H", 0.8975, 0.1179, 0.9207], ["H", 0.1741, 0.972, 0.9109], ["H", 0.7165, 0.7729, 0.8635], ["H", 0.6318, 0.219, 0.9262]]}, "structure_after_r2scan": {"lattice_angstrom": [[11.424, 0.0, 0.0], [-5.712, 9.894, 0.0], [0.0, 0.0, 27.524]], "sites_fractional": [["W", 0.1199, 0.7128, 0.0532], ["Se", 0.7877, 0.381, 0.9933], ["Se", 0.7856, 0.3803, 0.1149], ["W", 0.2864, 0.0468, 0.0533], ["Se", 0.9527, 0.7126, 0.9927], ["Se", 0.9534, 0.7136, 0.1139], ["W", 0.1194, 0.2133, 0.0532], ["Se", 0.7861, 0.8792, 0.9921], ["Se", 0.7861, 0.8792, 0.114], ["W", 0.2858, 0.547, 0.0533], ["Se", 0.954, 0.2171, 0.9934], ["Se", 0.9539, 0.2132, 0.114], ["W", 0.4531, 0.8799, 0.0535], ["Se", 0.1191, 0.5461, 0.9923], ["Se", 0.1196, 0.5468, 0.1142], ["W", 0.4539, 0.3796, 0.0534], ["Se", 0.1194, 0.0475, 0.9926], ["Se", 0.1189, 0.0461, 0.1137], ["W", 0.6205, 0.7129, 0.0528], ["Se", 0.2867, 0.3801, 0.9926], ["Se", 0.2861, 0.3792, 0.1134], ["W", 0.7875, 0.0465, 0.0533], ["Se", 0.4529, 0.7132, 0.9926], ["Se", 0.4545, 0.7133, 0.1137], ["W", 0.6199, 0.2139, 0.0535], ["Se", 0.2868, 0.8797, 0.9927], ["Se", 0.2861, 0.8796, 0.1141], ["W", 0.7859, 0.5463, 0.0537], ["Se", 0.4531, 0.2129, 0.9926], ["Se", 0.4531, 0.2134, 0.1144], ["W", 0.9524, 0.8798, 0.0531], ["Se", 0.6201, 0.5459, 0.9922], ["Se", 0.6192, 0.5466, 0.1143], ["W", 0.9533, 0.3814, 0.0542], ["Se", 0.6203, 0.0465, 0.9931], ["Se", 0.6208, 0.0467, 0.1139], ["O", 0.0665, 0.0995, 0.2809], ["O", 0.6023, 0.8841, 0.3329], ["Sr", 0.0234, 0.2876, 0.8278], ["O", 0.3076, 0.4117, 0.6106], ["O", 0.4662, 0.9559, 0.6291], ["Mg", 0.5892, 0.1102, 0.8161], ["Sr", 0.7796, 0.3585, 0.7522], ["Sr", 0.1905, 0.2761, 0.3488], ["Sr", 0.3936, 0.5111, 0.2226], ["Mg", 0.8851, 0.3669, 0.6245], ["Sr", 0.4325, 0.6345, 0.3467], ["O", 0.764, 0.1734, 0.6274], ["Mg", 0.154, 0.4662, 0.6939], ["Mg", 0.5017, 0.9183, 0.3855], ["O", 0.8098, 0.6985, 0.7071], ["O", 0.5015, 0.9158, 0.8296], ["Sr", 0.5689, 0.2071, 0.6383], ["Sr", 0.2542, 0.1067, 0.2306], ["Mg", 0.1828, 0.3761, 0.4554], ["Sr", 0.8711, 0.1314, 0.696], ["O", 0.544, 0.3536, 0.7154], ["O", 0.8772, 0.7326, 0.5494], ["O", 0.5716, 0.4751, 0.6213], ["O", 0.7765, 0.9372, 0.7475], ["O", 0.4457, 0.0303, 0.2221], ["O", 0.0649, 0.7199, 0.7856], ["O", 0.0667, 0.3943, 0.3991], ["O", 0.1386, 0.9166, 0.8846], ["Mg", 0.1408, 0.1498, 0.5161], ["Mg", 0.3959, 0.3179, 0.5781], ["Mg", 0.1449, 0.2311, 0.6315], ["Mg", 0.4085, 0.38, 0.6702], ["O", 0.5598, 0.6005, 0.2781], ["O", 0.6032, 0.88, 0.4368], ["O", 0.3245, 0.1933, 0.6364], ["Sr", 0.9255, 0.9025, 0.6117], ["O", 0.8313, 0.2273, 0.2252], ["Sr", 0.3492, 0.7107, 0.4945], ["O", 0.6663, 0.6609, 0.3776], ["Sr", 0.7201, 0.8164, 0.5013], ["O", 0.151, 0.8519, 0.6329], ["Mg", 0.2075, 0.0273, 0.6698], ["Mg", 0.6449, 0.9864, 0.6058], ["Sr", 0.2796, 0.2404, 0.7721], ["O", 0.2731, 0.3931, 0.7147], ["O", 0.7866, 0.2052, 0.8246], ["O", 0.5963, 0.4363, 0.458], ["O", 0.0389, 0.1234, 0.5745], ["Mg", 0.0178, 0.9885, 0.8648], ["O", 0.2973, 0.6437, 0.7932], ["Mg", 0.6954, 0.5173, 0.6758], ["Sr", 0.8321, 0.0625, 0.2961], ["Sr", 0.2784, 0.915, 0.8111], ["Mg", 0.0712, 0.9578, 0.3222], ["O", 0.6018, 0.1173, 0.7413], ["Sr", 0.9503, 0.6713, 0.8607], ["Mg", 0.0223, 0.0223, 0.4241], ["O", 0.0557, 0.3668, 0.6338], ["O", 0.102, 0.7162, 0.4889], ["O", 0.0768, 0.1115, 0.811], ["O", 0.6323, 0.727, 0.8752], ["O", 0.2596, 0.4526, 0.2918], ["Mg", 0.6214, 0.0312, 0.479], ["Mg", 0.5313, 0.4709, 0.3978], ["Mg", 0.3707, 0.5412, 0.7608], ["O", 0.8734, 0.8225, 0.8362], ["O", 0.7734, 0.2144, 0.4512], ["O", 0.3193, 0.3073, 0.5112], ["O", 0.5334, 0.6699, 0.7283], ["O", 0.4549, 0.3177, 0.2318], ["O", 0.0867, 0.6116, 0.3035], ["O", 0.1696, 0.0022, 0.4973], ["O", 0.9354, 0.0853, 0.8946], ["O", 0.1774, 0.0567, 0.3836], ["Mg", 0.3544, 0.1171, 0.3501], ["O", 0.9044, 0.8357, 0.4441], ["Sr", 0.304, 0.8163, 0.2863], ["Sr", 0.061, 0.4316, 0.2589], ["O", 0.0173, 0.4107, 0.7492], ["Mg", 0.1057, 0.5714, 0.7935], ["O", 0.3038, 0.7473, 0.3791], ["Mg", 0.913, 0.196, 0.4158], ["Sr", 0.6677, 0.6216, 0.7901], ["O", 0.869, 0.2806, 0.3291], ["O", 0.4526, 0.3193, 0.3503], ["Sr", 0.4926, 0.6468, 0.6089], ["O", 0.7273, 0.4756, 0.2978], ["Mg", 0.9173, 0.5946, 0.3192], ["Mg", 0.7047, 0.7927, 0.7], ["O", 0.4243, 0.9648, 0.4853], ["Sr", 0.9829, 0.9184, 0.7551], ["O", 0.1438, 0.4587, 0.5093], ["O", 0.2714, 0.6429, 0.216], ["O", 0.3642, 0.4705, 0.4204], ["O", 0.0091, 0.4862, 0.8585], ["O", 0.7408, 0.4689, 0.8311], ["Mg", 0.0073, 0.8206, 0.4976], ["O", 0.9231, 0.5651, 0.3909], ["Sr", 0.6383, 0.2609, 0.2409], ["O", 0.7, 0.8646, 0.6371], ["Sr", 0.7435, 0.9603, 0.8305], ["Sr", 0.048, 0.6562, 0.5721], ["O", 0.4805, 0.0801, 0.3837], ["Mg", 0.8118, 0.3595, 0.863], ["Sr", 0.0265, 0.6762, 0.6999], ["Mg", 0.1931, 0.4715, 0.5786], ["O", 0.2712, 0.0281, 0.7355], ["O", 0.4186, 0.4641, 0.8184], ["Sr", 0.6978, 0.4804, 0.5454], ["O", 0.8934, 0.0388, 0.3779], ["O", 0.4483, 0.1674, 0.8148], ["Mg", 0.5322, 0.4186, 0.2908], ["Mg", 0.2968, 0.79, 0.6372], ["Sr", 0.8974, 0.2086, 0.5417], ["Mg", 0.7273, 0.666, 0.3091], ["Mg", 0.4506, 0.4781, 0.4845], ["O", 0.878, 0.4273, 0.5578], ["Sr", 0.4736, 0.8491, 0.7343], ["Mg", 0.1136, 0.579, 0.3719], ["Mg", 0.7165, 0.8674, 0.3861], ["Sr", 0.4334, 0.1946, 0.4711], ["O", 0.2495, 0.9862, 0.2984], ["Mg", 0.4654, 0.1668, 0.7428], ["O", 0.5061, 0.2347, 0.5549], ["Sr", 0.3316, 0.9926, 0.5602], ["O", 0.8308, 0.4617, 0.6692], ["O", 0.6476, 0.2546, 0.9028], ["O", 0.5114, 0.6338, 0.5238], ["O", 0.0513, 0.0651, 0.6793], ["Mg", 0.8523, 0.6941, 0.3978], ["Sr", 0.6982, 0.306, 0.3822], ["Sr", 0.9586, 0.473, 0.4704], ["Sr", 0.2333, 0.8892, 0.4288], ["O", 0.0429, 0.1793, 0.4617], ["O", 0.239, 0.6682, 0.6912], ["O", 0.2775, 0.6749, 0.5816], ["O", 0.6945, 0.9932, 0.5374], ["Sr", 0.413, 0.6797, 0.8638], ["Sr", 0.5186, 0.3529, 0.8663], ["O", 0.9166, 0.7695, 0.3269], ["H", 0.4727, 0.9845, 0.1993], ["H", 0.9409, 0.3309, 0.3534], ["H", 0.2695, 0.6943, 0.1886], ["H", 0.8432, 0.1927, 0.1949], ["H", 0.8803, 0.0646, 0.9231], ["H", 0.2055, 0.9612, 0.9094], ["H", 0.7292, 0.7566, 0.8723], ["H", 0.6276, 0.167, 0.9147]]}, "definitions": "The barrier for holes is the channel's valence edge less the insulator's, and that for electrons is the insulator's conduction edge less the channel's. By our own rule, the glass's valence edge passes over one filled level for every 20 anions, which in oxides usually puts it 0.2 to 0.7 eV under the highest, and with nitrogen can put it further. Its conduction edge passes over up to as many empty levels that are spread over fewer than ten atoms.", "run_times": ["r²SCAN and HSE06 on the channel in our DFT code, 2 runs (3 to 12 atoms): 24 to 45 s each on 16 vCPUs (AMD EPYC, Intel Xeon).", "melt, quench and vibrations of the glass with PET-MAD, 6 runs (116 atoms): 2,060 to 2,735 s each on 4 vCPUs (AMD EPYC).", "r²SCAN relaxation of the glass in our DFT code, 6 runs (116 atoms): 131 to 851 s each on 16 vCPUs (AMD EPYC).", "levels of the glass in our DFT code, once with HSE06 and twice with dielectric-dependent PBE0, 6 runs (116 atoms): 345 to 571 s each on 16 vCPUs (AMD EPYC, Intel Xeon).", "melt and quench of the film with PET-MAD, 16 runs (148 atoms): 2,002 to 3,001 s each on 4 vCPUs (AMD EPYC).", "relaxation of the sheet on the film with PET-MAD and D3, 16 runs (184 atoms): 338 to 1,171 s each on 4 vCPUs (AMD EPYC, Intel Xeon).", "r²SCAN+rVV10 relaxation of the stack in our DFT code, 16 runs (184 atoms): 111 to 440 s each on 16 vCPUs (AMD EPYC, Intel Xeon)."]}